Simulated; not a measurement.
{"formula": "YNiCu2Ga", "space_group": "Imm2", "property": "plasma frequency and Fermi velocity", "method": {"name": "r²SCAN", "program": "The DFT code and BoltzTraP2 26.3.1", "known_error": "In our tests on 28 metals, its plasma frequencies missed the measured ones by 13% in the median and were mostly too high, most of all in the magnets Fe and FeSn, at 1.7 and 2.6 times the measured."}, "notes": ["BoltzTraP2 interpolated the bands from 1024 irreducible k-points. The sums over the Fermi surface are at 300 K, without spin–orbit coupling. The plasma frequency is Drude's, unscreened. All electrons are taken to have one mean free path λ, which isn't calculated. Correlations that make electrons heavier are left out."], "values": {"plasma_frequency_eV": 5.49, "rms_fermi_velocity_1e5_m_per_s": 5.74, "resistivity_times_mean_free_path_1e-16_ohm_m2": 10.0, "lowest_plasma_frequency_eV": 3.83, "highest_plasma_frequency_eV": 6.23, "resistivity_times_mean_free_path_along_best_axis_1e-16_ohm_m2": 7.69, "resistivity_times_mean_free_path_along_worst_axis_1e-16_ohm_m2": 20.4}, "structure": {"cell": {"a": 3.834, "b": 3.925, "c": 10.529}, "sites": [["Y", "2a", 0, 0, 0], ["Ni", "2a", 0, 0, 0.3921], ["Cu", "2a", 0, 0, 0.6155], ["Cu", "2b", 0, 0.5, 0.2587], ["Ga", "2b", 0, 0.5, 0.756]], "relaxed_in": "r²SCAN", "starting_structure": "a calculated one from the Alexandria database"}, "ground_state": {"method": "r²SCAN", "program": "dft", "energy_above_hull_meV_per_atom": 97, "magnetic_order": "none"}, "notes_on_the_results": {"notes": ["The plasma frequency is 6.23 eV along b, 6.09 along a and 3.83 along c, with a root mean square of 5.49. On their own k-mesh, these sums have 0.56 states per eV and atom at the Fermi level.", "The resistivity times λ is 7.69 × 10⁻¹⁶ Ω m² along b, 8.33 along a and 20.4 along c, with a harmonic mean of 10.0."]}, "run_times": {"this_property": ["r²SCAN single point with band energies, 4 runs (5 atoms, 576 k-points): from 31 s (bands at 152 k-points) to 65 s (bands at 320 k-points) on 4 vCPUs (Intel Xeon), summing to 3.2 min.", "r²SCAN single point with band energies (5 atoms, 576 k-points, bands at 1,024 k-points): 16 s on 16 vCPUs (AMD EPYC).", "BoltzTraP2, band interpolation and Boltzmann transport, 3 runs (5 atoms, 5 bands): from 10 s (152 irreducible k-points) to 11 s (1,024 irreducible k-points) on 4 vCPUs (Intel Xeon), summing to 32 s.", "Together these used 19 vCPU-minutes."]}}